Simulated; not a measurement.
{"material": "amorphous SiO₂/largely crystalline HfO₂ with an oxide layer of 75% Al and 25% Y", "family": "dipole layers between amorphous silica and largely crystalline hafnia", "design": {"dopant": "Al", "codopant": "Y", "share": 25}, "added_cations_1e14_per_cm2": {"Al": 5.44, "Y": 1.81}, "method": "Learned potentials made this structure. NEP89 quenched the two films, and PET-MAD relaxed them, and then, with every mass set to 25 u, melted the middle of the stack at 5000 K, held it at 3200 K for 4.5 ps, cooled it to 1400 K in 9 ps and then to 100 K, and relaxed it. r²SCAN at 500 eV (PAW, Γ point, dipole correction) then relaxed it for up to 12 steps, towards 0.12 eV/Å. Atoms tagged 0 stayed where the potentials put them, and those tagged 2 moved as one body. The undoped stacks' and crystalline oxides' values were calculated beforehand in the DFT code, with the same PAW files. A threshold shift is the vacuum step of a blank, which is the same stack with a layer of HfO₂, less this stack's.", "check_against_measurements": "This method missed its check: for six elements, differences between mean shifts were 0.32 V off, where 0.25 was allowed and predicting no change gives 0.44. That supports a large change's direction, and not its size. The other quantities are unchecked. Measured with Al alone, in other stacks: +40 mV for each 10¹⁴/cm² (Suarez-Segovia et al., IEEE Electron Device Letters), and +0.12 V for 0.56 nm of its oxide (Zheng et al., IEEE Transactions on Electron Devices, 2022). Measured with Y alone, in other stacks: −0.14 V for 0.1 nm of its oxide, and −0.22 V for 0.7 nm (Zheng et al., IEEE Transactions on Electron Devices, 2022).", "limits": "There is no silicon channel, gate metal or fixed charge, and the layer was put at the interface by hand. The potentials have no explicit long-range electrostatics. PET-MAD's energies favour large dipoles more than r²SCAN's do, so it probably exaggerates differences between layers. The slab's free faces can set its gap. The melt's height is fixed by an assumed volume for each oxide, which the added thickness mostly repeats.", "note": "This is one small glass. Its step scatters from glass to glass by 0.6 to 1.2 V, depending on the layer, so only the mean of many is a prediction. A state's shares are as the DFT code divides it among the atoms, and another division would give other shares.", "zero_of_the_shifts": "The blank only adds HfO₂ to HfO₂, which should shift nothing, yet its vacuum step lies 0.26 ± 0.05 V from that of the stack with no layer, for an unknown cause. So the zero of these shifts is unsure by about that much, and those from the blank were mostly more negative than the measured ones. This layer's mean shift is negative from the blank and positive from the stack with no layer, so the calculation doesn't show which way it moves a threshold.", "threshold_shift_of_all_cells_V": {"mean": -0.074, "standard_error": 0.081, "cells": 128, "mean_from_the_stack_with_no_layer": 0.19}, "r2SCAN": {"vacuum_step_hafnia_less_silica_eV": -1.83, "slab_gap_eV": 4.004, "highest_filled_state_shares": {"Si": 0.0, "O": 0.94, "Hf": 0.01, "Al": 0.04, "Y": 0.0}, "lowest_empty_state_shares": {"Si": 0.0, "O": 0.4, "Hf": 0.6, "Al": 0.0, "Y": 0.0}, "threshold_shift_V": -0.087, "largest_force_left_eV_per_angstrom": 0.896, "dopants": {"Al": {"effective_coordination_number": 3.81, "oxygen_bond_angstrom": 1.762, "share_of_its_oxygens_on_Si": 0.48, "share_of_its_oxygens_on_Hf": 0.52}, "Y": {"effective_coordination_number": 5.61, "oxygen_bond_angstrom": 2.307, "share_of_its_oxygens_on_Si": 0.58, "share_of_its_oxygens_on_Hf": 0.5}}, "Si_O_Si_bridges": 41, "oxygens_on_one_Si": 14, "O_O_bonds": 0}, "structure_from_the_learned_potentials": {"cell_angstrom": [10.5, 10.5, 28.0], "elements": "Si Si O O Si O Si O O O O O Si O O O Si O O O O Si O O Si O O O O O Si O O O O O O Si O O Si O O O Si O O O O O O Si O Si O O O Si O Si Si O Si Si Si Si Si O Si O Si O O O O Hf O Hf O O Hf O O Hf Hf Hf O Hf Hf O Hf O O O O O O O O Hf Hf O O O Hf Hf O Hf O O O O O Hf O O Hf Hf O O O Hf O O O O O Hf O O O Hf Hf O O O O Hf Hf Hf O O O O O O O O Al Y Al Al Al O Al O O O O O O Y Al O", "tags": "11101100101010010100111100111001100011101110011100100000011110100000011022212222111112112111122221212221221222112112221111211121112221221121212111111111111111111111", "positions_angstrom": [[9.996, 7.834, 11.303], [8.726, 5.518, 12.307], [9.482, 7.693, 9.733], [8.092, 8.083, 7.481], [0.224, 2.853, 8.82], [8.787, 8.243, 12.314], [3.524, 4.917, 7.506], [3.116, 3.634, 6.562], [3.324, 0.522, 10.546], [4.098, 6.416, 5.014], [4.021, 3.072, 11.066], [0.769, 2.7, 5.585], [4.101, 1.559, 11.629], [2.774, 8.664, 5.984], [2.64, 6.227, 7.147], [7.477, 1.563, 9.581], [5.498, 5.743, 5.647], [0.304, 4.24, 9.639], [1.29, 6.825, 5.059], [4.812, 10.078, 5.578], [3.934, 8.485, 10.244], [4.288, 7.003, 13.984], [10.154, 6.291, 11.898], [5.719, 10.246, 9.714], [6.309, 0.128, 5.773], [5.06, 5.32, 7.153], [6.221, 8.561, 11.617], [6.187, 4.224, 9.796], [3.584, 4.476, 9.041], [6.863, 2.955, 7.216], [2.055, 2.389, 6.542], [8.94, 3.959, 11.997], [6.647, 1.975, 17.454], [10.346, 6.828, 7.4], [1.585, 2.335, 8.1], [8.13, 5.674, 8.494], [2.057, 10.427, 16.163], [6.716, 0.62, 10.684], [5.686, 1.283, 11.756], [6.619, 6.899, 5.591], [0.539, 2.681, 14.029], [10.468, 1.873, 10.149], [5.734, 6.732, 9.78], [3.594, 10.123, 8.014], [2.75, 7.057, 5.754], [7.642, 5.972, 11.17], [5.069, 2.18, 8.799], [7.853, 10.476, 11.606], [6.418, 1.572, 5.013], [9.166, 7.465, 5.159], [0.753, 1.072, 14.101], [3.431, 10.082, 6.407], [10.021, 4.987, 5.648], [7.791, 7.989, 5.873], [2.642, 0.963, 6.043], [6.151, 4.342, 5.039], [6.517, 0.387, 7.358], [5.096, 7.598, 11.016], [0.604, 8.995, 11.46], [4.129, 9.945, 9.55], [4.732, 3.522, 9.675], [9.66, 3.036, 7.569], [6.97, 5.642, 9.754], [9.029, 7.041, 8.32], [10.364, 6.546, 5.789], [6.956, 3.012, 5.583], [6.589, 1.735, 8.243], [8.534, 3.008, 5.186], [9.867, 3.431, 5.994], [1.971, 5.123, 17.048], [7.475, 9.108, 12.453], [7.341, 9.453, 5.32], [6.003, 7.358, 22.98], [8.395, 9.107, 20.973], [3.195, 0.357, 22.928], [5.466, 3.639, 17.215], [5.674, 2.108, 21.169], [9.812, 0.354, 21.458], [6.002, 0.358, 22.981], [3.146, 9.109, 20.971], [0.313, 7.318, 17.512], [4.26, 3.761, 19.22], [9.545, 0.476, 19.158], [2.816, 2.084, 18.922], [0.363, 3.87, 17.763], [7.146, 9.107, 22.558], [1.777, 7.295, 18.889], [8.094, 2.154, 18.879], [4.561, 7.358, 21.454], [7.058, 3.909, 15.741], [2.958, 8.981, 18.956], [1.735, 3.888, 19.244], [1.571, 7.819, 16.173], [5.674, 5.607, 21.168], [3.145, 2.109, 20.971], [0.753, 0.354, 22.984], [3.145, 5.611, 20.972], [4.198, 3.663, 15.655], [8.443, 3.859, 22.932], [8.189, 5.72, 18.743], [1.898, 5.605, 22.559], [6.002, 3.859, 22.982], [0.423, 9.106, 21.171], [6.813, 9.284, 16.98], [7.148, 5.607, 22.559], [1.898, 2.106, 22.559], [9.784, 5.582, 17.372], [7.147, 2.107, 22.559], [0.753, 3.856, 22.987], [3.194, 3.858, 22.927], [6.98, 7.482, 18.96], [4.308, 7.362, 19.304], [8.395, 2.109, 20.974], [5.705, 7.384, 17.375], [7.348, 6.298, 16.827], [3.195, 7.358, 22.93], [9.81, 7.355, 21.459], [4.562, 3.859, 21.454], [4.206, 0.241, 19.332], [9.521, 3.859, 19.333], [7.044, 4.075, 18.71], [3.117, 5.52, 18.818], [0.423, 5.606, 21.172], [7.01, 0.267, 19.144], [9.806, 9.123, 17.332], [9.519, 7.413, 19.288], [0.422, 2.106, 21.174], [5.479, 0.336, 17.682], [4.686, 5.622, 17.478], [1.678, 0.107, 18.832], [0.754, 7.356, 22.984], [1.899, 9.104, 22.558], [9.811, 3.855, 21.46], [4.086, 8.897, 17.218], [8.444, 7.358, 22.933], [8.444, 0.356, 22.931], [9.381, 2.336, 17.237], [8.245, 9.183, 18.794], [4.562, 0.359, 21.456], [0.366, 0.449, 17.334], [5.673, 9.108, 21.168], [4.118, 1.922, 17.434], [8.395, 5.61, 20.974], [9.718, 3.258, 14.74], [3.788, 8.504, 14.384], [5.611, 6.669, 14.983], [3.128, 5.982, 14.397], [3.247, 1.278, 12.944], [2.854, 8.9, 15.77], [3.253, 1.592, 15.152], [2.784, 4.705, 15.446], [6.848, 10.275, 15.274], [7.114, 5.636, 15.145], [1.79, 3.382, 14.837], [8.356, 2.616, 15.623], [7.039, 9.23, 13.967], [8.068, 0.962, 15.331], [4.54, 6.841, 12.356], [5.227, 0.433, 15.631], [8.14, 5.789, 13.785], [0.838, 2.894, 12.434], [1.136, 0.544, 11.897], [10.335, 3.471, 11.147], [1.448, 2.197, 17.36]]}, "structure_after_r2SCAN": {"cell_angstrom": [10.5, 10.5, 28.0], "elements": "Si Si O O Si O Si O O O O O Si O O O Si O O O O Si O O Si O O O O O Si O O O O O O Si O O Si O O O Si O O O O O O Si O Si O O O Si O Si Si O Si Si Si Si Si O Si O Si O O O O Hf O Hf O O Hf O O Hf Hf Hf O Hf Hf O Hf O O O O O O O O Hf Hf O O O Hf Hf O Hf O O O O O Hf O O Hf Hf O O O Hf O O O O O Hf O O O Hf Hf O O O O Hf Hf Hf O O O O O O O O Al Y Al Al Al O Al O O O O O O Y Al O", "tags": "11101100101010010100111100111001100011101110011100100000011110100000011022212222111112112111122221212221221222112112221111211121112221221121212111111111111111111111", "positions_angstrom": [[10.109, 7.705, 11.232], [8.753, 5.405, 12.188], [9.493, 7.69, 9.711], [8.092, 8.083, 7.481], [0.198, 2.749, 8.806], [9.028, 8.347, 12.258], [3.524, 4.917, 7.506], [3.116, 3.634, 6.562], [3.312, 0.447, 10.465], [4.098, 6.416, 5.014], [3.974, 2.988, 11.039], [0.769, 2.7, 5.585], [4.008, 1.478, 11.611], [2.774, 8.664, 5.984], [2.64, 6.227, 7.147], [7.44, 1.611, 9.62], [5.498, 5.743, 5.647], [0.236, 3.998, 9.82], [1.29, 6.825, 5.059], [4.812, 10.078, 5.578], [4.034, 8.439, 10.15], [4.361, 6.854, 13.685], [10.172, 6.169, 11.796], [5.743, 10.265, 9.685], [6.309, 0.128, 5.773], [5.06, 5.32, 7.153], [6.49, 8.393, 11.266], [6.168, 4.154, 9.825], [3.575, 4.465, 9.042], [6.863, 2.955, 7.216], [2.055, 2.389, 6.542], [8.872, 3.822, 11.968], [6.784, 1.861, 16.974], [10.346, 6.828, 7.4], [1.585, 2.335, 8.1], [8.13, 5.674, 8.494], [2.296, 10.17, 16.056], [6.686, 0.632, 10.703], [5.587, 1.17, 11.793], [6.619, 6.899, 5.591], [0.35, 2.471, 14.12], [10.406, 1.6, 10.004], [5.767, 6.646, 9.552], [3.594, 10.123, 8.014], [2.75, 7.057, 5.754], [7.653, 5.898, 11.093], [5.043, 2.16, 8.764], [7.844, 10.469, 11.577], [6.418, 1.572, 5.013], [9.166, 7.465, 5.159], [0.513, 0.964, 14.754], [3.431, 10.082, 6.407], [10.021, 4.987, 5.648], [7.791, 7.989, 5.873], [2.642, 0.963, 6.043], [6.151, 4.342, 5.039], [6.517, 0.387, 7.358], [5.234, 7.524, 10.802], [0.886, 8.705, 11.294], [4.182, 9.906, 9.496], [4.702, 3.483, 9.664], [9.66, 3.036, 7.569], [6.97, 5.558, 9.683], [9.029, 7.041, 8.32], [10.364, 6.546, 5.789], [6.956, 3.012, 5.583], [6.589, 1.735, 8.243], [8.534, 3.008, 5.186], [9.867, 3.431, 5.994], [1.949, 5.084, 16.667], [7.579, 8.992, 12.263], [7.341, 9.453, 5.32], [6.044, 7.229, 22.59], [8.436, 8.978, 20.583], [3.236, 0.228, 22.538], [5.468, 3.537, 16.918], [5.715, 1.979, 20.779], [9.853, 0.225, 21.068], [6.043, 0.229, 22.59], [3.187, 8.98, 20.581], [0.386, 7.183, 17.022], [4.291, 3.679, 18.869], [9.573, 0.306, 18.828], [2.816, 1.98, 18.566], [0.374, 3.733, 17.335], [7.188, 8.978, 22.168], [1.833, 7.251, 18.398], [8.159, 1.994, 18.52], [4.602, 7.229, 21.063], [6.946, 3.819, 15.393], [2.965, 8.97, 18.541], [1.757, 3.786, 18.828], [1.574, 7.656, 15.612], [5.715, 5.478, 20.778], [3.186, 1.98, 20.581], [0.794, 0.225, 22.594], [3.186, 5.482, 20.581], [4.105, 3.548, 15.407], [8.484, 3.73, 22.542], [8.25, 5.599, 18.382], [1.939, 5.476, 22.168], [6.043, 3.73, 22.592], [0.464, 8.977, 20.78], [6.896, 9.169, 16.637], [7.189, 5.478, 22.168], [1.939, 1.976, 22.168], [9.817, 5.449, 16.994], [7.188, 1.978, 22.169], [0.794, 3.727, 22.596], [3.234, 3.728, 22.536], [7.046, 7.371, 18.661], [4.341, 7.245, 18.945], [8.436, 1.98, 20.584], [5.744, 7.263, 17.125], [7.382, 6.16, 16.548], [3.236, 7.229, 22.539], [9.852, 7.226, 21.068], [4.603, 3.73, 21.064], [4.294, 0.07, 18.952], [9.579, 3.712, 18.936], [7.095, 3.928, 18.347], [3.132, 5.443, 18.44], [0.464, 5.477, 20.782], [7.063, 0.165, 18.77], [9.913, 9.02, 16.926], [9.587, 7.288, 18.879], [0.463, 1.977, 20.783], [5.571, 0.212, 17.333], [4.71, 5.505, 17.14], [1.722, 0.103, 18.507], [0.796, 7.226, 22.593], [1.94, 8.975, 22.167], [9.852, 3.726, 21.069], [4.177, 8.672, 16.857], [8.485, 7.229, 22.543], [8.485, 0.227, 22.541], [9.428, 2.087, 16.913], [8.357, 9.065, 18.412], [4.603, 0.23, 21.065], [0.455, 0.347, 16.757], [5.714, 8.979, 20.778], [4.236, 1.808, 17.169], [8.436, 5.481, 20.583], [9.594, 3.282, 14.724], [3.861, 8.36, 14.017], [5.624, 6.526, 14.725], [3.184, 5.816, 13.993], [3.01, 1.142, 12.826], [2.962, 8.679, 15.436], [3.219, 1.502, 15.045], [2.735, 4.608, 15.083], [6.821, 10.138, 14.911], [7.114, 5.538, 14.895], [1.678, 3.311, 14.513], [8.16, 2.45, 15.412], [6.973, 8.967, 13.712], [7.99, 0.875, 14.783], [4.726, 6.705, 12.096], [5.216, 0.29, 15.306], [8.238, 5.791, 13.649], [0.424, 2.193, 12.502], [1.099, 0.267, 11.572], [10.147, 3.047, 11.172], [1.569, 2.111, 16.943]]}, "run_times": ["melt and quench of 2 cells with the learned potential PET-MAD, 64 runs (164 atoms): 2,008 to 5,995 s each on 4 vCPUs (AMD EPYC, Intel Xeon).", "r²SCAN relaxation, 128 runs (164 atoms): 88 to 833 s each on 16 vCPUs (AMD EPYC, Intel Xeon).", "HSE06 single point, 4 runs (164 atoms): 411 to 614 s each on 16 vCPUs (AMD EPYC)."]}